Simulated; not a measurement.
{"formula": "HfAuGa", "space_group": "P-6m2", "property": "surface energy and work function", "of": {"face": "(1 0 -1 1)", "terminations": ["Ga, with Hf at 0.13 Å beneath it as cut", "Au, with Hf at 0.15 Å beneath it as cut"]}, "method": {"name": "r²SCAN on a slab", "program": "dft", "known_error": "In our r²SCAN tests, work functions were 0.2 eV too low on average and up to 0.7 (37 faces of 16 crystals), and five elements' mean surface energies within 21% of measurement; compounds' are untested."}, "notes": ["The surface stress is rough: in our test on one face of a metal, it went from 0.8 to 1.9 N/m with the mesh and the thickness.", "The cut breaks 15.0 Hf–Au (2.87 to 3.16 Å), 15.0 Hf–Ga (2.86 to 3.17 Å), 9.0 Au–Ga (2.55 Å) and 3.0 Hf–Hf (3.36 Å) bonds per nm², for the two new faces together.", "The slab's two sides differ, so its energy and stress are their means, and any pair of numbers is in the order of the terminations.", "The slab is bare and stoichiometric. A learned potential (PET-OMat) chose its cut and starting positions, from which r²SCAN relaxed it, with its middle held. A reconstruction may have been missed, and no other thickness was tried.", "The values leave out spin–orbit coupling.", "The remaining notes are on the crystal's structure and ground state.", "A real form can lie above another if it is made at high pressure or temperature. DFT can also misrank two forms, as r²SCAN puts rutile above anatase, and hcp Co above bcc."], "caution": "The crystal's structure or ground state is in some doubt; see the notes after the results.", "structure": {"cell": {"a": 4.323, "c": 6.715}, "sites": [["Hf", "1a", 0, 0, 0], ["Hf", "1b", 0, 0, 0.5], ["Au", "2h", "1/3", "2/3", 0.2114], ["Ga", "2i", "2/3", "1/3", 0.2919]], "relaxed_in": "r²SCAN", "starting_structure": "a calculated one from the Materials Project", "slab": {"atoms": 30, "thickness_A": 16.4, "surface_cell": {"a": 4.32, "b": 7.99, "gamma": 74.3}}}, "values": {"mean_surface_energy_J_per_m2": 1.8, "work_function_eV": [4.27, 4.31], "mean_tensile_surface_stress_averaged_over_directions_N_per_m": 1.0, "outer_atoms_move_out_from_slab_middle_A": [{"Ga": 0.12}, {"Au": -0.14}]}, "ground_state": {"method": "r²SCAN", "program": "dft", "energy_above_hull_meV_per_atom": 12, "magnetic_order": "none"}, "notes_on_the_results": {"notes": ["Another cut of this face gives 1.8 J/m², as the mean of its two sides.", "The remaining notes are on the crystal's structure and ground state.", "The crystal lies 12 meV per atom above another structure of this formula, one from our own calculations in space group P6_3mc."]}, "run_times": {"this_property": ["The learned potential PET-OMat, first guess at the structure, which DFT may not use (6 atoms): 8 s on 4 vCPUs (Intel Xeon).", "The learned potential PET-OMat, screening and relaxations of candidate slabs, 3 runs (at most 112 atoms): from 42 s (1 face) to 4.4 min (12 faces) on 16 vCPUs, summing to 5.8 min.", "r²SCAN relaxation in a fixed cell (12 atoms, 81 k-points, cell with vacuum, 5 steps): 54 s on 4 vCPUs (Intel Xeon Platinum 8259CL).", "r²SCAN relaxation in a fixed cell, 4 runs (cell with vacuum): from 1.9 min (24 atoms, 54 k-points, 5 steps) to 8.8 min (60 atoms, 25 k-points, 7 steps) on 16 vCPUs (Intel Xeon), summing to 17 min.", "r²SCAN single point, 4 runs: from 41 s (6 atoms, 1,690 k-points) to 4.5 min (6 atoms, 1,820 k-points) on 4 vCPUs (Intel Xeon), summing to 8.8 min.", "r²SCAN single point, 6 runs: from 89 s (12 atoms, 980 k-points) to 5.0 min (60 atoms, 49 k-points, cell with vacuum) on 16 vCPUs (Intel Xeon), summing to 16 min.", "Together these used 11 vCPU-hours.", "These runs were for 5 cuts of its faces together."]}}